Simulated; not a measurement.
{"formula": "GaAl14Ge", "space_group": "Amm2", "property": "orbital make-up of the electronic states", "method": {"name": "r²SCAN, with Löwdin's projections of the states", "program": "our DFT code", "known_error": "In our tests on 61 crystals, our DFT code and VASP agreed within 0.05 eV on a centre and 1 point on a share nine times in ten, but another choice of orbitals often changes a share by 10 to 60% of itself, and typically moves a centre by 0.1 eV, or by 0.3 for an early metal's d and 0.7 for a metal's p."}, "notes": ["Our DFT code projects the states on free atoms' orbitals, made orthogonal by Löwdin's method, and our own script averages over energy, so counts and shares are approximate.", "A shell's centre is the mean energy of the middle 80% of its filled states, over all its element's atoms, and its marks are the means around their 10% and 90% points. Its count includes its share of the bonds, so a formally empty shell has one too.", "Energies are from the Fermi level, and states are counted down to −17 eV. A shell may have gaps between its marks, so its centre is a mean and needn't be a level. Weight in a distant band can pull a mark far out, and the centre too.", "Densities of states are of both spins, and are converged to about 5%, except beside narrow peaks and in dips. Those at the Fermi level are averaged over about 0.1 eV, so beside a steep edge they take in its tail.", "The rest of the states lies in shells that aren't named, such as most elements' outer s, or in no orbital, as between the atoms."], "values": {"filled_shells": {"Ga 4s": {"electrons_per_atom": 1.2, "centre_eV": -5.7, "lower_mark_eV": -10.7, "upper_mark_eV": -1.1}, "Ga 4p": {"electrons_per_atom": 2.1, "centre_eV": -4.55, "lower_mark_eV": -9.8, "upper_mark_eV": -0.8}, "Al 3p": {"electrons_per_atom": 2.0, "centre_eV": -4.62, "lower_mark_eV": -9.4, "upper_mark_eV": -0.9}, "Ge 4s": {"electrons_per_atom": 1.5, "centre_eV": -7.72, "lower_mark_eV": -11.9, "upper_mark_eV": -1.8}, "Ge 4p": {"electrons_per_atom": 2.7, "centre_eV": -4.25, "lower_mark_eV": -8.7, "upper_mark_eV": -0.9}}, "states_at_the_fermi_level_per_eV_per_atom": 0.37, "mean_states_per_eV_per_atom_in_ranges_from_the_fermi_level": {"−1.5 to 0 eV": 0.35, "−0.3 to 0 eV": 0.39, "0 to 0.3 eV": 0.37, "0 to 1.5 eV": 0.39}, "shares_at_the_fermi_level_percent": {"Al 3p": 56, "Ge 4p": 4, "Ga 4p": 4, "Ga 4s": 2, "Ge 4s": 2, "the rest": 33}, "states_at_the_fermi_level_per_eV_per_atom_of_its_element": {"Ga 4s": 0.1, "Ga 4p": 0.23, "Al 3p": 0.24, "Ge 4s": 0.098, "Ge 4p": 0.25}}, "structure": {"cell": {"a": 9.311, "b": 5.683, "c": 9.758}, "sites": [["Ga", "2a", 0, 0, 0], ["Al", "2b", 0.5, 0, 0.1664], ["Al", "2b", 0.5, 0, 0.6664], ["Al", "4c", 0.25, 0, 0.8325], ["Al", "4c", 0.2507, 0, 0.3324], ["Al", "4d", 0, 0.2488, 0.2498], ["Al", "4e", 0.5, 0.2498, 0.9158], ["Al", "8f", 0.2526, 0.2494, 0.0832], ["Ge", "2a", 0, 0, 0.5029]], "relaxed_in": "r²SCAN", "starting_structure": "a calculated one from the Alexandria database"}, "ground_state": {"method": "r²SCAN", "program": "our DFT code", "energy_above_hull_meV_per_atom": 65, "magnetic_order": "none"}, "notes_on_the_results": {"notes": ["Within 1.5 eV of the Fermi level the density of states, per eV and atom and averaged over about 0.1 eV, is highest (0.44) at +0.75 eV. Within 1.5 eV of the Fermi level it is lowest (0.31) at −1.10 eV."]}, "run_times": {"this_property": ["Our DFT code, r²SCAN single point with density of states (16 atoms, 196 k-points, 1,372-point k-mesh for the density of states): 38 s on 16 vCPUs (AMD EPYC)."]}}